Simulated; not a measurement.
{"formula": "RbBi3O4I2", "space_group": "Amm2", "property": "spin–orbit splittings at the band edges", "method": {"name": "r²SCAN with spin–orbit coupling", "program": "dft", "known_error": "In our tests on 11 semiconductors with no atom heavier than tellurium, r²SCAN's split-off energies were typically 5% under the measured ones (in Carrier and Wei, arXiv:cond-mat/0403409), while its gaps are usually too narrow, and its spin splittings have had only one test against measurement (Sakano et al., arXiv:1205.3005)."}, "notes": ["The bands, and so the gap, were made self-consistent with spin–orbit coupling, with no atom moved.", "Coordinates of k are in the reciprocal axes of the conventional cell.", "The remaining notes are on the crystal's structure and ground state.", "With spin–orbit coupling a gap in r²SCAN is usually too narrow, so it needn't be nearer the real one than the gap without."], "structure": {"cell": {"a": 5.755, "b": 5.734, "c": 14.506}, "sites": [["Rb", "2a", 0, 0, 0], ["Bi", "2a", 0, 0, 0.3013], ["Bi", "2b", 0.5, 0, 0.4475], ["Bi", "2b", 0.5, 0, 0.8006], ["O", "8f", 0.2646, 0.2353, 0.373], ["I", "2a", 0, 0, 0.6584], ["I", "2b", 0.5, 0, 0.1428]], "relaxed_in": "r²SCAN", "starting_structure": "a calculated one, made by putting other elements into a structure from the Materials Project or the Crystallography Open Database and relaxing it with the learned potential PET-OMat"}, "values": {"r²SCAN_gap_without_the_coupling_eV": 2.15, "r²SCAN_gap_with_the_coupling_eV": 1.59, "valence_top_at": "near k = (0.5, 0.5, 0.17)", "conduction_bottom_at": "near k = (0, 0.08, 1)", "valence_spin_splitting_meV": 3, "valence_spin_splitting_coefficient_α_eV_Å": 0.09, "conduction_spin_splitting_meV": 310, "conduction_spin_splitting_coefficient_α_eV_Å": 1.7}, "ground_state": {"method": "r²SCAN", "program": "dft", "energy_above_hull_meV_per_atom": 41, "magnetic_order": "none"}, "notes_on_the_results": {"notes": ["Without the coupling, neither edge is a threefold level that lies clear of the other bands, so no split-off energy is given.", "Spins at the valence edge: the band's two branches lie 2.8 meV apart. The edge lies 0.144 Å⁻¹ from the zone-boundary point k = (0.5, 0.5, 0.5), where time reversal makes them meet, and 1.2 meV higher than the band there. Near that point they part by 2αk, with a linear coefficient α of 0.09 eV Å roughly along [0 1 0], under 0.05 along [1 0 0], and next to nothing at right angles to both. The edge was found in a direction in which α is under 0.05 eV Å. The spins mix Rashba's pattern with Dresselhaus's. Their component along any one axis makes up at most 83% of their squared length, with each direction of k weighted by its splitting squared. Rashba's pattern makes up 77% of the spins' squared length, with the same weights.", "Spins at the conduction edge: the band's two branches lie 311 meV apart. The edge lies 0.091 Å⁻¹ from the zone-boundary point k = (0, 0, 1), where time reversal makes them meet, and 69 meV lower than the band there. Near that point they part by 2αk, with a linear coefficient α of 1.73 eV Å across [0 0 1] and next to nothing along it. The spins circle round the point at right angles to k, in Rashba's pattern. Their component along any one axis makes up at most 51% of their squared length, with each direction of k weighted by its splitting squared. Rashba's pattern makes up 100% of the spins' squared length, with the same weights.", "The remaining notes are on the crystal's structure and ground state.", "Without spin–orbit coupling, a wide gap in r²SCAN of an oxide of Bi is typically within about 10% of the measured edge of absorption."]}, "run_times": {"this_property": ["r²SCAN+SOC single point with band energies (10 atoms, 36 k-points, with a search for the band edges over many further k-points): 38 s on 16 vCPUs (Intel Xeon)."]}}